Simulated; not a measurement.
{"formula": "Sr2TaMoO6", "space_group": "Fm-3m", "property": "relaxed structure and formation energy", "method": {"name": "r²SCAN+U (U = 2.7 eV on Mo)", "program": "dft", "known_error": "On oxides and halides with a U in our tests, it missed measured formation enthalpies by 0.03 eV per atom and volumes by 1% on average. Its competing phases and elements may have used any of our builds. Put on one zero, their energies agreed within 0.13 meV per atom in nine of ten, but about one magnetic run in fifty ended in another state."}, "notes": ["A learned potential took the relaxation's first steps, and DFT finished it. No distortion of lower symmetry was looked for, except any that an order of spins or orbitals brings, so the crystal may be unstable against one.", "The values with spin–orbit coupling rest on a further run, with no atom moved and the spins started along c. All the others leave it out.", "The hull is built from a list of measured and predicted phases of these elements, in the same method. Most of those were relaxed by a learned potential and then loosely by DFT, which in a few left the potential's cell as it was.", "The energies of the metals with a U, and of O₂, F₂ and Cl₂, each have a shift that is fitted to measured formation enthalpies.", "The formation energy is relative to fcc Sr (ferromagnetic in r²SCAN, unlike the real metal; the moments lower that metal by about 8 meV per Sr atom), bcc Ta, Mo's fitted energy and O₂'s fitted energy.", "Its gap is called direct or indirect in the zone of the magnetic cell, which is twice as large as the crystal's primitive cell and folds its bands.", "The gap in r²SCAN+U may be too narrow, but a U on Mo or W can also open a gap in a crystal that is really a metal.", "r²SCAN+U can choose the wrong magnetic order, or give one to a crystal that really has none."], "caution": "Some of these results are doubtful; see the notes after them.", "structure": {"cell": {"a": 8.101}, "sites": [["Sr", "8c", 0.25, 0.25, 0.25], ["Ta", "4a", 0, 0, 0], ["Mo", "4b", 0.5, 0.5, 0.5], ["O", "24e", 0.2433, 0, 0]], "relaxed_in": "r²SCAN+U (U = 2.7 eV on Mo)", "before_relaxation": {"source": "a calculated one from the Alexandria database", "space_group": "Fm-3m", "cell": {"a": 8.21}, "sites": [["Sr", "8c", 0.25, 0.25, 0.25], ["Ta", "4a", 0, 0, 0], ["Mo", "4b", 0.5, 0.5, 0.5], ["O", "24e", 0.2422, 0, 0]]}}, "values": {"formation_energy_eV_per_atom": -3.077, "energy_above_hull_meV_per_atom": 22, "band_gap_eV": 1.66, "gap_is_direct": false, "least_direct_gap_eV": 2.22, "density_g_per_cm3": 6.85, "volume_Å3_per_atom": 13.29, "magnetic_order": "antiferromagnetic", "kind_of_order_is_decided_in_this_method": true, "net_moment_μB_per_formula_unit": 0.0, "formation_energy_with_spin_orbit_eV_per_atom": -3.076, "band_gap_with_spin_orbit_eV": 1.66, "dimensions_of_bonding": 3, "is_polar": false, "nearest_neighbours_Å": {"Ta–O": 1.97, "Mo–O": 2.08, "Sr–O": 2.86}, "neighbours": {"Sr": "12 O at 2.86 Å [SrO₁₂ cuboctahedron]", "Ta": "6 O at 1.97 Å [TaO₆ octahedron]", "Mo": "6 O at 2.08 Å [MoO₆ octahedron]", "O": "1 Ta at 1.97 Å, 1 Mo at 2.08 Å (Ta–O–Mo 180°) and 4 Sr at 2.86 Å"}, "shortest_distances_of_other_pairs_Å": {"Sr–Ta": 3.51, "Sr–Mo": 3.51}, "lowest_mixture_of_other_formulas": [{"formula": "Sr5Ta4O15", "space_group": "P-3c1", "share_of_atoms": 0.6, "formation_energy_eV_per_atom": -3.421, "structure_is_from": "the Materials Project"}, {"formula": "SrMoO3", "space_group": "P-1", "share_of_atoms": 0.375, "formation_energy_eV_per_atom": -2.637, "structure_is_from": "the Materials Project"}, {"formula": "Mo", "share_of_atoms": 0.025}], "energy_above_that_mixture_meV_per_atom": -36}, "notes_on_the_results": {"notes": ["Through its 12 O, Sr shares faces with 6 Sr, 4 Ta and 4 Mo, and corners with 12 Sr. Through its 6 O, Ta shares faces with 8 Sr, and corners with 6 Mo. Through its 6 O, Mo shares faces with 8 Sr, and corners with 6 Ta.", "The crystal lies 22 meV per atom above another structure of this formula, one from Alexandria in space group P2_1/c. That structure has a formation energy of −3.100 eV per atom and 13.1 Å³ per atom, and is listed with 20 atoms in its primitive cell. On its own mesh of k-points, that structure's gap is 2.2 eV in r²SCAN+U (a full calculation may find another magnetic order, and a gap that differs by about 1 eV).", "The lowest calculated mixture of competing phases rests on the fitted energy of Mo, with which that metal's compounds are usually off by 0.1 eV for each of its atoms, and seldom by over 0.3. Alloys and other metal-rich compounds of Mo are left out in r²SCAN+U, and one of them might lower the mixture.", "Occupations of the d shells' natural orbitals, out of 1 for each spin, with U = 2.7 eV on Mo: Mo, majority 0.97, 0.96 × 2, 0.30, 0.29 and minority 0.26 × 2, 0.14 × 2, 0.13."]}, "run_times": {"relaxation_and_ground_state": ["The learned potential PET-MAD, first guess at the structure, which DFT may not use (10 atoms): 16 s on 4 vCPUs (AMD EPYC).", "r²SCAN+U single point, 6 runs (spin-polarised): from 6 s (10 atoms, 4×4×4 k-mesh) to 20 s (20 atoms, 32 k-points, light settings) on 4 vCPUs (AMD EPYC), summing to 74 s.", "r²SCAN+U single point (20 atoms, 150 k-points, spin-polarised): 10 s on 16 vCPUs (AMD EPYC).", "r²SCAN+U relaxation (10 atoms, 5×5×5 k-mesh, spin-polarised, 5 steps): 13 s on 4 vCPUs (AMD EPYC).", "r²SCAN+U relaxation (20 atoms, 36 k-points, spin-polarised, 5 steps): 10 s on 16 vCPUs (AMD EPYC).", "r²SCAN+U single point (10 atoms, 4×4×4 k-mesh, light settings): 6 s on 4 vCPUs (AMD EPYC).", "r²SCAN+U single point with band energies, 3 runs (20 atoms, 150 k-points, spin-polarised): from 15 s (bands at 18 k-points) to 26 s (bands at 66 k-points) on 16 vCPUs (AMD EPYC), summing to 57 s.", "r²SCAN+U single point with band energies (20 atoms, 36 k-points, bands at 12 k-points, spin-polarised): 23 s on 4 vCPUs (AMD EPYC).", "r²SCAN+U+SOC single point with band energies (20 atoms, 36 k-points, bands at 12 k-points): 20 s on 16 vCPUs (AMD EPYC).", "Together these used 35 vCPU-minutes."]}}